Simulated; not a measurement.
{"formula": "Al2WO6", "space_group": "P4_2/mnm", "property": "refractive index and optical absorption", "method": {"name": "r²SCAN by independent particles, moved to HSE06's gap, without excitons, local fields, phonons or spin–orbit coupling", "program": "dft", "known_error": "In our tests on 54 crystals with direct gaps over 1.2 eV, it missed the refractive index measured below the gap by 3% on average, while Abbe numbers were about a quarter too high, and absorption near the edge was often only half the measured."}, "notes": ["If p, d or f levels of W form a band edge, spin–orbit coupling mixes them, which can brighten a weak or forbidden transition, though not one that parity forbids, and can shrink the spread between polarisations.", "The onsets share the error of HSE06's gap. In our tests on 25 oxides of early transition metals to which it gave 2 to 4 eV, HSE06 missed the measured gap, mostly an edge of absorption, by 0.4 eV on average, and was usually too wide.", "The remaining notes are on the crystal's structure and ground state.", "The gap in r²SCAN is typically 20 to 30% too narrow, by our tests."], "values": {"refractive_index_at_long_wavelengths": 2.13, "electronic_permittivity": 4.52, "refractive_index_at_589_nm": 2.19, "refractive_index_at_589_nm_by_polarisation": {"across c": 2.15, "along c": 2.28}, "birefringence_at_long_wavelengths": 0.122, "birefringence_at_589_nm": 0.13, "abbe_number": 22, "onset_of_direct_absorption_at_1_per_μm_eV": 4.07, "onset_above_band_gap_eV": 1.02, "onset_of_direct_absorption_at_10_per_μm_eV": 4.72, "direct_absorption_at_589_nm_per_μm": 0, "efficiency_of_an_ideal_solar_cell_0.5_μm_thick_by_direct_absorption_percent": 0.2}, "structure": {"cell": {"a": 4.486, "c": 8.604}, "sites": [["Al", "4e", 0, 0, 0.3359], ["W", "2a", 0, 0, 0], ["O", "4f", 0.3048, 0.3048, 0], ["O", "8j", 0.3017, 0.3017, 0.3338]], "relaxed_in": "r²SCAN", "starting_structure": "a calculated one from the Alexandria database"}, "ground_state": {"method": "r²SCAN", "program": "dft", "energy_above_hull_meV_per_atom": 13, "magnetic_order": "none"}, "notes_on_the_results": {"notes": ["Every transition is moved up by 1.04 eV, which makes the least direct gap 3.05 eV, as in HSE06. That is also its band gap.", "The transition across r²SCAN's least direct gap, at Γ, is forbidden or nearly so: its Kane energy 2|p|²/m is under 0.01 eV. The first transition at that point whose mean Kane energy is 1 eV or more lies 2.38 eV higher.", "Direct absorption that is under 1 per μm, but can still matter in a thick piece, begins at the least direct gap of 3.05 eV.", "Some polarisation reaches 1 per μm at 3.98 eV, and at 4.50 eV all of them do, a spread of 0.51 eV. By axis, it is first reached at 3.98 eV across c and 4.50 eV along c.", "Up to 10 eV, the mean ε₂, smoothed, has a peak of 11 at 5.5 eV.", "Sunlight (AM1.5G) offers 1.6 mA/cm² above the band gap of 3.05 eV, of which a film 500 nm thick on a mirror, with no reflection at its front, absorbs 0.1. With only the radiative loss of a perfect absorber with that gap, a film's efficiency would be 0.2%."]}, "run_times": {"this_property": ["HSE06 single point (18 atoms, 75 k-points): 23 s on 16 vCPUs (Intel Xeon).", "r²SCAN single point with independent-particle optics, 2 runs (18 atoms, 100 k-points): 9 s (1 k-point for the optics, 34 empty bands) and 1.8 min (54 empty bands) on 4 vCPUs (AMD EPYC).", "Together these used 14 vCPU-minutes."]}}